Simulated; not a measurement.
{"formula": "Cs2Pu2ZrS6", "space_group": "C2/m", "property": "altermagnetism and spin splitting", "method": {"name": "r²SCAN+rVV10", "program": "dft", "known_error": "Its classing of a given order agreed with a second analysis for all 137 antiferromagnets in our tests, so it is as sure as the calculated order and structure."}, "notes": ["The values leave out spin–orbit coupling.", "The remaining notes are on the crystal's structure and ground state.", "A partly filled 5f shell has several states in r²SCAN, and a calculation can end in one that is up to 0.1 eV per atom above the lowest, with another gap and another ranking of the magnetic orders.", "The moments on plutonium are the spins alone, without the orbital moment, which opposes the spin and is usually as large or larger. The real moments on plutonium, and their order, may be quite different, or they may vanish. With five 5f electrons plutonium's real moment is about 1 μB at most, and with six it is zero, so a larger spin here doesn't mean a larger real moment.", "r²SCAN puts the filled 5f levels of plutonium too high and the empty ones too low, so the real gap may be much wider than r²SCAN's.", "With spin–orbit coupling a gap in r²SCAN+rVV10 is usually too narrow, so it needn't be nearer the real one than the gap without.", "r²SCAN+rVV10 can choose the wrong magnetic order, or give one to a crystal that really has none."], "caution": "The crystal's structure or ground state is in some doubt; see the notes after the results.", "values": {"is_altermagnet": false, "largest_spin_moment_within_a_sphere_μB": 4.69}, "structure": {"cell": {"a": 6.975, "b": 11.906, "c": 8.458, "beta": 106.19}, "sites": [["Cs", "4g", 0, 0.17, 0], ["Pu", "4h", 0, 0.3336, 0.5], ["Zr", "2c", 0, 0, 0.5], ["S", "4i", 0.2497, 0, 0.3228], ["S", "8j", 0.2176, 0.1561, 0.6781]], "relaxed_in": "r²SCAN+rVV10", "starting_structure": "a calculated one from the Alexandria database"}, "ground_state": {"method": "r²SCAN+rVV10", "program": "dft", "energy_above_hull_meV_per_atom": 19, "magnetic_order": "antiferromagnetic"}, "notes_on_the_results": {"notes": ["In the calculated order, spins are parallel out to 3.96 Å, and opposed in half of the Pu–Pu pairs at 4.02 Å. The real crystal's pattern can be another.", "It isn't an altermagnet, since a translation takes one spin's atoms to the other's, which makes the two spins' bands the same at every k-point. None of the orders that were searched is one.", "The remaining notes are on the crystal's structure and ground state.", "In its magnetic order, a distortion strains the crystal by up to 0.4%, which is averaged out in the structure that is given."]}}